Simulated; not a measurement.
{"formula": "Sn6SeS5", "space_group": "C2/m", "property": "optical response and colour of a metal", "method": {"name": "r²SCAN+rVV10", "program": "dft", "known_error": "In our tests on 21 metals, its reflectance near 633 nm missed the measured one by 4 percentage points in the median, but by 19 to 28 in copper, TiN and AuAl₂, and in an earlier test by 38 in VN."}, "notes": ["The spectrum is that of independent particles, without local fields or spin–orbit coupling. The free electrons' damping isn't calculated, but taken as 0.1 eV. The transitions between bands are smeared by 0.1 eV, and their lifetimes, which would smooth peaks and dips, are left out.", "A reflectance is a flat surface's at normal incidence, and the colour is that of its mirror reflection in daylight. They and ε are means over polarisations. The film is free-standing and has that mean ε, and the sunlight is AM1.5G. The sphere is far smaller than the wavelength, and a value for a range is a mean over photon energy.", "The remaining notes are on the crystal's structure and ground state.", "The ground state's two gaps alone don't show whether spin–orbit coupling has inverted the bands."], "caution": "Some of these results are doubtful; see the notes after them.", "structure": {"cell": {"a": 7.109, "b": 12.351, "c": 7.121, "beta": 109.59}, "sites": [["Sn", "4i", 0.2536, 0, 0.7425], ["Sn", "8j", 0.2457, 0.3301, 0.7487], ["Se", "2a", 0, 0, 0], ["S", "2d", 0, 0.5, 0.5], ["S", "4g", 0, 0.3302, 0], ["S", "4h", 0, 0.1619, 0.5]], "relaxed_in": "r²SCAN+rVV10", "starting_structure": "a calculated one from the Alexandria database"}, "values": {"unscreened_plasma_energy_of_free_electrons_eV": null, "polarisation_of_plasmon_and_onset": "none, as they are those of the mean ε", "lowest_plasmon_eV": null, "interband_onset_eV": null, "reflectance_percent": {"450 nm": 61, "550 nm": 57, "633 nm": 55, "650 nm": 54}, "permittivity_at_633_nm": {"ε1": 20, "ε2": 28}, "interband_ε2": {"0.5 eV": 19, "0.75 eV": 15, "1 eV": 16, "1.25 eV": 19, "1.5 eV": 22, "2 eV": 29, "3 eV": 23, "5 eV": 6.1}, "colour_CIELAB": {"L*": 80, "a*": 0, "b*": -3, "C*": 3}, "sunlight_absorbed_by_an_opaque_piece_percent": 46, "daylight_through_a_10_nm_film_percent": 13, "width_of_hyperbolic_range_eV": 0.0, "absorption_of_a_small_sphere_in_water_um2_per_um3": {"400 to 700 nm": 8.1, "700 to 1350 nm": 2.5}, "mean_interband_ε2_from_800_to_2500_nm": 18}, "ground_state": {"method": "r²SCAN+rVV10", "program": "dft", "energy_above_hull_meV_per_atom": 86, "magnetic_order": "none"}, "notes_on_the_results": {"notes": ["In this method it is a semimetal, whose few free carriers depend on how the Fermi level is smeared. Their plasma energy comes out about 0.5 eV, which is too rough to count as a value, and the plasmon gets none either.", "Up to 8 eV, the mean ε₂ of the transitions between bands has local peaks of 32 at 2.2 eV and 5.2 at 7.6 eV. It is already over 1 at 0.3 eV, the lowest energy that is looked at, so no onset is given.", "The absorption of a small sphere of it in water has no strong, clear peak between 0.5 and 5 eV, but rises to 82 μm² per μm³ by 5 eV. The sphere's plasmon needs ε₁ near −3.5 and a small ε₂.", "The remaining notes are on the crystal's structure and ground state.", "The ground state's bands, in r²SCAN+rVV10, touch or overlap only slightly, and that functional can close a real gap."]}, "run_times": {"this_property": ["r²SCAN+rVV10 single point with independent-particle optics (12 atoms, 5×5×5 k-mesh, 82 empty bands): 32 min on 16 vCPUs (AMD EPYC)."]}}